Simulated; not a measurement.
{"material": "amorphous SiO₂/largely crystalline HfO₂ with an oxide layer of 75% Ge and 25% Ce", "family": "dipole layers between amorphous silica and largely crystalline hafnia", "design": {"dopant": "Ge", "codopant": "Ce", "share": 25}, "added_cations_1e14_per_cm2": {"Ce": 1.81, "Ge": 5.44}, "method": "Learned potentials made this structure. NEP89 quenched the two films, and PET-MAD relaxed them, and then, with every mass set to 25 u, melted the middle of the stack at 5000 K, held it at 3200 K for 4.5 ps, cooled it to 1400 K in 9 ps and then to 100 K, and relaxed it. r²SCAN at 500 eV (PAW, Γ point, dipole correction) then relaxed it for up to 12 steps, towards 0.12 eV/Å. Atoms tagged 0 stayed where the potentials put them, and those tagged 2 moved as one body. The undoped stacks' and crystalline oxides' values were calculated beforehand in the DFT code, with the same PAW files. A threshold shift is the vacuum step of a blank, which is the same stack with a layer of HfO₂, less this stack's.", "check_against_measurements": "This method missed its check: for six elements, differences between mean shifts were 0.32 V off, where 0.25 was allowed and predicting no change gives 0.44. That supports a large change's direction, and not its size. The other quantities are unchecked. No measured shift was compared for Ce. No measured shift was compared for Ge.", "limits": "There is no silicon channel, gate metal or fixed charge, and the layer was put at the interface by hand. The potentials have no explicit long-range electrostatics. PET-MAD's energies favour large dipoles more than r²SCAN's do, so it probably exaggerates differences between layers. The slab's free faces can set its gap. The melt's height is fixed by an assumed volume for each oxide, which the added thickness mostly repeats.", "note": "This is one small glass. Its step scatters from glass to glass by 0.6 to 1.2 V, depending on the layer, so only the mean of many is a prediction. A state's shares are as the DFT code divides it among the atoms, and another division would give other shares.", "zero_of_the_shifts": "The blank only adds HfO₂ to HfO₂, which should shift nothing, yet its vacuum step lies 0.26 ± 0.05 V from that of the stack with no layer, for an unknown cause. So the zero of these shifts is unsure by about that much, and those from the blank were mostly more negative than the measured ones.", "threshold_shift_of_all_cells_V": {"mean": -0.281, "standard_error": 0.07, "cells": 121, "mean_from_the_stack_with_no_layer": -0.006}, "left_out_of_the_mean_because": "the gap was under 0.2 eV", "r2SCAN": {"vacuum_step_hafnia_less_silica_eV": -1.667, "slab_gap_eV": 0.035, "highest_filled_state_shares": {"Si": 0.04, "O": 0.96, "Hf": 0.0, "Ce": 0.0, "Ge": 0.0}, "lowest_empty_state_shares": {"Si": 0.0, "O": 0.04, "Hf": 0.0, "Ce": 0.96, "Ge": 0.0}, "threshold_shift_V": 0.159, "largest_force_left_eV_per_angstrom": 0.1, "dopants": {"Ce": {"effective_coordination_number": 4.47, "oxygen_bond_angstrom": 2.219, "share_of_its_oxygens_on_Si": 0.33, "share_of_its_oxygens_on_Hf": 0.67}, "Ge": {"effective_coordination_number": 4.04, "oxygen_bond_angstrom": 1.763, "share_of_its_oxygens_on_Si": 0.59, "share_of_its_oxygens_on_Hf": 0.36}}, "Si_O_Si_bridges": 38, "oxygens_on_one_Si": 20, "O_O_bonds": 0}, "structure_from_the_learned_potentials": {"cell_angstrom": [10.5, 10.5, 30.0], "elements": "Si O O O O O O Si O Si O O Si O Si Si O O O O O O O Si O Si Si Si O Si O O Si O Si O O O Si Si O O O O O O Si Si O O O O O O Si Si O O O O O Si Si O O O O Si O Si O Si O Hf Hf O Hf Hf Hf O O Hf Hf O O Hf Hf O Hf O O O O O O O Hf O Hf Hf O O O Hf O O O O O O Hf O O Hf O O O Hf O O O Hf O O O Hf O Hf O O O O O O O Hf Hf O Hf Hf O O O O O O O O O Ce Ge Ce O O Ge O Ge O Ge O O O O O Ge Ge O O", "tags": "000101010101000101100110101010011100000101101001111000110010110010111110122221212221221211212122211112212211221111111222222112211121212112212111111111111111111111111111", "positions_angstrom": [[4.192, 7.309, 6.619], [10.113, 2.678, 7.295], [5.676, 0.878, 5.497], [10.079, 9.378, 19.855], [7.445, 2.252, 7.002], [3.559, 8.378, 12.314], [2.158, 2.069, 6.773], [4.569, 9.425, 11.617], [2.629, 6.923, 6.391], [9.417, 2.464, 16.295], [1.363, 6.406, 8.719], [2.336, 5.1, 10.988], [7.486, 5.762, 8.953], [6.693, 7.176, 8.84], [5.198, 10.013, 6.316], [8.559, 0.294, 10.144], [8.448, 8.192, 6.752], [7.674, 4.98, 10.389], [7.022, 7.79, 14.008], [10.499, 6.681, 6.352], [5.989, 3.708, 5.629], [5.703, 9.806, 12.718], [1.301, 9.547, 12.638], [3.377, 1.341, 7.569], [9.331, 9.18, 13.022], [1.363, 6.176, 7.092], [9.331, 6.918, 16.597], [5.959, 2.256, 6.379], [8.98, 3.568, 12.181], [1.162, 3.162, 7.455], [6.44, 9.789, 7.337], [8.606, 6.276, 12.406], [1.214, 6.055, 10.266], [9.989, 10.445, 10.829], [8.837, 1.728, 7.6], [5.156, 6.067, 6.259], [8.263, 9.516, 9.155], [6.666, 4.734, 7.999], [5.213, 7.354, 9.457], [7.386, 6.274, 13.486], [4.788, 8.552, 5.713], [4.536, 2.702, 10.371], [4.886, 5.978, 10.226], [4.737, 2.256, 7.479], [7.494, 0.648, 11.364], [1.644, 3.34, 9.011], [6.424, 5.077, 6.405], [9.969, 2.819, 13.268], [8.19, 3.42, 16.963], [2.333, 2.263, 11.647], [10.312, 1.27, 12.991], [8.926, 6.031, 8.27], [8.643, 1.626, 9.207], [3.774, 10.405, 6.985], [6.694, 0.622, 12.799], [8.969, 5.028, 11.44], [4.245, 7.67, 8.216], [7.83, 5.786, 5.904], [5.259, 8.668, 10.389], [1.404, 4.589, 6.768], [9.564, 7.802, 17.943], [10.358, 10.251, 12.389], [8.938, 6.659, 6.759], [8.978, 0.225, 6.987], [9.321, 2.851, 14.738], [2.813, 1.052, 9.066], [10.302, 5.352, 10.646], [3.32, 1.621, 10.488], [3.853, 0.286, 11.23], [1.968, 8.089, 12.391], [5.924, 2.006, 13.23], [8.029, 9.513, 7.545], [0.15, 5.957, 16.494], [9.555, 1.543, 24.076], [4.307, 9.376, 22.976], [0.808, 7.938, 24.5], [6.056, 1.541, 24.077], [0.926, 8.722, 18.606], [9.555, 6.792, 24.075], [4.63, 0.846, 18.922], [2.557, 8.26, 22.683], [7.804, 9.379, 22.979], [2.556, 6.789, 24.072], [4.343, 7.18, 14.822], [0.802, 5.497, 24.442], [0.806, 4.126, 22.974], [9.776, 5.806, 20.474], [7.801, 5.499, 24.449], [2.51, 5.554, 20.383], [2.233, 1.911, 18.96], [7.807, 2.692, 24.503], [6.239, 7.74, 19.057], [6.056, 3.012, 22.687], [3.62, 2.143, 16.666], [7.807, 7.941, 24.503], [4.305, 7.938, 24.501], [7.804, 4.129, 22.977], [1.342, 7.489, 11.031], [8.283, 8.711, 19.372], [2.903, 0.456, 17.705], [7.587, 9.659, 20.938], [2.556, 3.009, 22.682], [4.304, 2.688, 24.501], [5.021, 2.113, 15.239], [7.801, 0.25, 24.451], [9.544, 0.29, 22.492], [4.354, 9.181, 17.174], [3.496, 4.528, 13.258], [0.808, 2.688, 24.5], [2.551, 0.285, 22.49], [4.272, 8.375, 19.108], [2.13, 4.657, 18.465], [4.708, 9.417, 20.763], [5.112, 8.936, 15.361], [2.669, 5.168, 15.752], [2.37, 7.249, 17.893], [9.413, 2.12, 19.393], [0.806, 9.376, 22.975], [9.554, 8.264, 22.687], [6.051, 0.289, 22.491], [0.802, 0.247, 24.444], [4.306, 4.127, 22.974], [2.552, 5.535, 22.49], [6.43, 2.298, 19.908], [4.196, 6.657, 20.181], [6.056, 6.79, 24.076], [6.05, 5.538, 22.489], [6.078, 0.363, 20.358], [0.854, 4.264, 20.815], [7.27, 10.344, 18.57], [4.306, 0.247, 24.447], [7.854, 4.524, 20.852], [6.057, 8.263, 22.688], [4.027, 4.095, 20.667], [9.543, 5.539, 22.49], [6.271, 6.048, 20.259], [7.955, 3.418, 19.19], [9.555, 3.014, 22.687], [2.556, 1.54, 24.074], [0.594, 3.041, 18.968], [4.305, 5.496, 24.446], [2.613, 9.533, 19.282], [6.289, 1.555, 16.589], [0.948, 6.888, 20.178], [6.055, 5.649, 12.852], [5.699, 4.058, 15.822], [4.446, 0.19, 14.921], [8.152, 6.976, 20.426], [0.3, 2.82, 16.986], [5.349, 4.294, 11.412], [7.262, 4.73, 16.101], [4.478, 3.02, 18.807], [6.207, 4.712, 18.775], [7.086, 9.273, 16.054], [1.791, 5.794, 17.112], [1.239, 10.047, 17.181], [3.166, 6.018, 14.311], [9.002, 0.898, 16.542], [2.126, 3.886, 12.211], [9.64, 4.692, 18.876], [7.903, 6.16, 16.932], [7.62, 0.207, 14.095], [1.856, 6.922, 13.548], [9.348, 7.966, 15.36], [8.273, 9.019, 14.41], [7.406, 0.3, 16.899], [0.78, 3.792, 13.29], [7.959, 5.229, 14.581]]}, "structure_after_r2SCAN": {"cell_angstrom": [10.5, 10.5, 30.0], "elements": "Si O O O O O O Si O Si O O Si O Si Si O O O O O O O Si O Si Si Si O Si O O Si O Si O O O Si Si O O O O O O Si Si O O O O O O Si Si O O O O O Si Si O O O O Si O Si O Si O Hf Hf O Hf Hf Hf O O Hf Hf O O Hf Hf O Hf O O O O O O O Hf O Hf Hf O O O Hf O O O O O O Hf O O Hf O O O Hf O O O Hf O O O Hf O Hf O O O O O O O Hf Hf O Hf Hf O O O O O O O O O Ce Ge Ce O O Ge O Ge O Ge O O O O O Ge Ge O O", "tags": "000101010101000101100110101010011100000101101001111000110010110010111110122221212221221211212122211112212211221111111222222112211121212112212111111111111111111111111111", "positions_angstrom": [[4.192, 7.309, 6.619], [10.113, 2.678, 7.295], [5.676, 0.878, 5.497], [10.132, 9.393, 19.855], [7.445, 2.252, 7.002], [3.523, 8.332, 12.236], [2.158, 2.069, 6.773], [4.542, 9.405, 11.597], [2.629, 6.923, 6.391], [9.433, 2.487, 16.289], [1.363, 6.406, 8.719], [2.328, 5.134, 10.991], [7.486, 5.762, 8.953], [6.693, 7.176, 8.84], [5.198, 10.013, 6.316], [8.551, 0.293, 10.14], [8.448, 8.192, 6.752], [7.664, 4.974, 10.384], [7.042, 7.756, 13.974], [10.499, 6.681, 6.352], [5.989, 3.708, 5.629], [5.658, 9.787, 12.719], [1.305, 9.551, 12.634], [3.377, 1.341, 7.569], [9.342, 9.167, 13.008], [1.363, 6.176, 7.092], [9.355, 6.94, 16.593], [5.959, 2.256, 6.379], [8.963, 3.529, 12.167], [1.162, 3.162, 7.455], [6.44, 9.789, 7.337], [8.618, 6.222, 12.414], [1.181, 6.046, 10.259], [9.979, 10.456, 10.83], [8.837, 1.728, 7.6], [5.156, 6.067, 6.259], [8.263, 9.516, 9.155], [6.666, 4.734, 7.999], [5.213, 7.354, 9.457], [7.386, 6.231, 13.478], [4.788, 8.552, 5.713], [4.61, 2.637, 10.347], [4.885, 5.983, 10.227], [4.737, 2.256, 7.479], [7.46, 0.617, 11.34], [1.644, 3.34, 9.011], [6.424, 5.077, 6.405], [9.968, 2.808, 13.258], [8.212, 3.441, 16.97], [2.401, 2.305, 11.642], [10.325, 1.26, 13.0], [8.926, 6.031, 8.27], [8.643, 1.626, 9.207], [3.774, 10.405, 6.985], [6.669, 0.595, 12.776], [8.962, 4.988, 11.43], [4.245, 7.67, 8.216], [7.83, 5.786, 5.904], [5.271, 8.672, 10.379], [1.404, 4.589, 6.768], [9.603, 7.838, 17.927], [10.361, 10.248, 12.383], [8.938, 6.659, 6.759], [8.978, 0.225, 6.987], [9.333, 2.859, 14.731], [2.813, 1.052, 9.066], [10.288, 5.298, 10.624], [3.344, 1.616, 10.479], [3.82, 0.266, 11.227], [1.929, 8.077, 12.372], [5.917, 1.987, 13.21], [8.029, 9.513, 7.545], [0.157, 5.958, 16.483], [9.621, 1.628, 24.061], [4.373, 9.461, 22.96], [0.874, 8.022, 24.484], [6.122, 1.626, 24.061], [0.972, 8.764, 18.588], [9.621, 6.877, 24.06], [4.665, 0.924, 18.911], [2.623, 8.345, 22.667], [7.871, 9.464, 22.963], [2.623, 6.874, 24.057], [4.353, 7.211, 14.79], [0.869, 5.582, 24.426], [0.872, 4.211, 22.958], [9.834, 5.875, 20.456], [7.867, 5.584, 24.433], [2.57, 5.599, 20.374], [2.287, 1.974, 18.938], [7.873, 2.776, 24.487], [6.296, 7.791, 19.047], [6.122, 3.097, 22.672], [3.65, 2.182, 16.651], [7.873, 8.025, 24.488], [4.372, 8.023, 24.486], [7.871, 4.214, 22.961], [1.243, 7.475, 11.043], [8.328, 8.769, 19.363], [2.936, 0.498, 17.689], [7.647, 9.734, 20.916], [2.622, 3.094, 22.666], [4.37, 2.773, 24.486], [5.025, 2.15, 15.204], [7.867, 0.335, 24.436], [9.61, 0.375, 22.476], [4.394, 9.235, 17.152], [3.492, 4.545, 13.25], [0.875, 2.773, 24.485], [2.618, 0.37, 22.475], [4.338, 8.438, 19.094], [2.168, 4.705, 18.448], [4.771, 9.488, 20.738], [5.112, 8.975, 15.327], [2.694, 5.192, 15.739], [2.378, 7.302, 17.82], [9.463, 2.171, 19.408], [0.873, 9.461, 22.959], [9.621, 8.349, 22.672], [6.117, 0.374, 22.476], [0.869, 0.332, 24.428], [4.372, 4.212, 22.958], [2.619, 5.62, 22.474], [6.478, 2.358, 19.877], [4.239, 6.716, 20.131], [6.122, 6.874, 24.06], [6.116, 5.623, 22.474], [6.136, 0.436, 20.351], [0.91, 4.323, 20.803], [7.282, 10.379, 18.538], [4.373, 0.331, 24.431], [7.912, 4.585, 20.842], [6.123, 8.347, 22.672], [4.098, 4.169, 20.638], [9.61, 5.624, 22.475], [6.325, 6.098, 20.237], [8.008, 3.465, 19.19], [9.622, 3.098, 22.672], [2.622, 1.625, 24.058], [0.635, 3.084, 18.963], [4.372, 5.58, 24.43], [2.659, 9.572, 19.256], [6.313, 1.574, 16.524], [1.018, 6.932, 20.152], [6.063, 5.595, 12.839], [5.686, 4.081, 15.887], [4.441, 0.229, 14.917], [8.202, 7.036, 20.416], [0.315, 2.846, 16.985], [5.346, 4.277, 11.372], [7.256, 4.754, 16.139], [4.512, 3.075, 18.747], [6.29, 4.778, 18.746], [7.089, 9.288, 16.02], [1.805, 5.825, 17.088], [1.253, 10.122, 17.184], [3.175, 6.043, 14.29], [9.015, 0.924, 16.534], [2.126, 3.915, 12.202], [9.691, 4.738, 18.873], [7.923, 6.194, 16.925], [7.606, 0.173, 14.052], [1.842, 6.934, 13.554], [9.362, 7.98, 15.355], [8.275, 8.994, 14.384], [7.418, 0.318, 16.86], [0.771, 3.791, 13.258], [7.93, 5.191, 14.591]]}, "run_times": ["melt and quench of 2 cells with the learned potential PET-MAD, 64 runs (168 atoms): 2,099 to 6,248 s each on 4 vCPUs (AMD EPYC, Intel Xeon).", "r²SCAN relaxation, 127 runs (168 atoms): 336 to 10,335 s each on 16 vCPUs (AMD EPYC, Intel Xeon).", "HSE06 single point, 4 runs (168 atoms): 605 to 1,280 s each on 16 vCPUs (AMD EPYC, Intel Xeon)."]}